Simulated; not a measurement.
{"formula": "PbGdAgTe3", "space_group": "P2_1/m", "property": "magnetic ground state among collinear orders", "method": {"name": "r²SCAN+rVV10", "program": "dft", "known_error": "On compounds whose moments are Gd's in our tests, it told rightly whether a magnet has a net moment or is an antiferromagnet in 74 of 88, and gave a net moment to 14 of the 68 antiferromagnets. Its competing phases and elements may have used any of our builds. Put on one zero, their energies agreed within 0.13 meV per atom in nine of ten, but about one magnetic run in fifty ended in another state."}, "notes": ["The moments are spins alone, and a site's is that within a sphere whose radius is about 0.4 of its atom's shortest bond.", "The values with spin–orbit coupling rest on a further run, with no atom moved and the spins started along c. All the others leave it out.", "Without spin–orbit coupling, a narrow gap in r²SCAN+rVV10 of a compound of Sb, Te, Hg or Tl can be too wide as well as too narrow.", "With spin–orbit coupling a gap in r²SCAN+rVV10 is usually too narrow, so it needn't be nearer the real one than the gap without."], "caution": "Some of these results are doubtful; see the notes after them.", "structure": {"cell": {"a": 8.869, "b": 4.362, "c": 9.918, "beta": 104.13}, "sites": [["Ag", "2e", 0.0808, 0.25, 0.082], ["Pb", "2e", 0.1947, 0.25, 0.7503], ["Gd", "2e", 0.6779, 0.25, 0.6717], ["Te", "2e", 0.0897, 0.25, 0.3684], ["Te", "2e", 0.5737, 0.25, 0.3455], ["Te", "2e", 0.7397, 0.25, 0.99]], "relaxed_in": "r²SCAN+rVV10", "starting_structure": "a calculated one from the Open Quantum Materials Database"}, "values": {"magnetic_order": "antiferromagnetic", "kind_of_order_is_decided_in_this_method": true, "net_moment_μB_per_formula_unit": 0.0, "site_moments_μB": {"Gd": [7.03, -7.03]}, "with_spin_orbit": {"sizes_of_spin_moments_μB": {"Gd": 7.0}}, "without_it_on_the_same_k_points": {"sizes_of_spin_moments_μB": {"Gd": 7.03}}, "list_of_orders": [{"order": "the ground state's order (spins opposed in none of the Gd–Gd pairs at 4.36 Å, all at 4.59 Å, none at 7.65 Å and none at 7.85 Å)", "energy_meV_per_magnetic_atom": -1.9}, {"order": "spins opposed in none of the Gd–Gd pairs at 4.36 Å, all at 4.59 Å, none at 7.65 Å and all at 7.85 Å", "energy_meV_per_magnetic_atom": -1.6}, {"order": "spins opposed in none of the Gd–Gd pairs at 4.36 Å, all at 4.59 Å, all at 7.65 Å and all at 7.85 Å", "energy_meV_per_magnetic_atom": -1.6}, {"order": "spins opposed in none of the Gd–Gd pairs at 4.36 Å, all at 4.59 Å, all at 7.65 Å and none at 7.85 Å", "energy_meV_per_magnetic_atom": -1.5}, {"order": "spins opposed in all of the Gd–Gd pairs at 4.36 Å, half at 4.59 Å, half at 7.65 Å and half at 7.85 Å", "energy_meV_per_magnetic_atom": -1.0}, {"order": "parallel spins", "energy_meV_per_magnetic_atom": 0}]}, "ground_state": {"method": "r²SCAN+rVV10", "program": "dft", "energy_above_hull_meV_per_atom": 18}, "notes_on_the_results": {"notes": ["By their coarse meshes of k-points, the list's energies can be several meV off.", "The crystal's relaxation moved far from the starting structure.", "Spins are parallel out to 4.36 Å, and opposed in all of the Gd–Gd pairs at 4.59 Å. The spins form alternating (102) layers, 3.8 Å apart.", "This is the lowest state found from 14 collinear starts. The list's distances and energies, per Gd, are from rougher runs with fewer k-points, on the structure relaxed from parallel spins. With the full k-points, and relaxed only where that promised a gain, this state lies 1.8 meV per Gd below parallel spins. Relaxing this order promised next to no gain, so its structure is the one to which the parallel start relaxed. The list leaves out further states, from −1.1 up.", "The ground state's band edges weren't searched for again with spin–orbit coupling, so its gap with that may be too wide."]}}